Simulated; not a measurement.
{"formula": "TlCu(CO3)(OH)", "space_group": "P6_3/m", "property": "relaxed structure and formation energy", "method": {"name": "r²SCAN+rVV10", "program": "our DFT code", "known_error": "On molecular and organic crystals with hydrogen in our tests, none with a Hubbard U, it put 14 formation energies 0.1 eV per atom below their measured enthalpies, and made volumes 5% too small, on average. Its competing phases and elements may have used any of our builds. Put on one zero, their energies agreed within 0.13 meV per atom in nine of ten, but about one magnetic run in fifty ended in another state."}, "notes": ["A learned potential took the relaxation's first steps, and DFT finished it. No distortion of lower symmetry was looked for, except any that an order of spins or orbitals brings, so the crystal may be unstable against one.", "The values with spin–orbit coupling rest on a further run, with no atom moved and the spins started along c. All the others leave it out. In our tests on six compounds, our DFT code and VASP differed by 0.01 eV per atom on average in the coupling's effect on the formation energy.", "The hull is built from a list of measured and predicted phases of these elements, in the same method. Most of those were relaxed by a learned potential and then loosely by DFT, which in a few left the potential's cell as it was.", "In our tests the cohesive energies of 22 transition metals missed by 0.4 eV per atom on average, and a compound carries its elements' errors in proportion.", "Without spin–orbit coupling, which lowers free atoms of Tl, Pb, Bi and Po, the cohesive energy is too high.", "A label such as O1 counts that element's sites, in the structure's order.", "Our list of phases has no other structure of this formula, so none was compared.", "r²SCAN binds monovalent Cu in oxides too weakly against divalent Cu and the metal, by about 0.1 eV for each Cu atom in our test against measurement. So it makes Cu₂O unstable against CuO and Cu, though the real one is stable.", "Without a U, the gap in r²SCAN+rVV10 of a compound with moments on an open d shell can be several times too narrow.", "r²SCAN+rVV10 can choose the wrong magnetic order, or give one to a crystal that really has none."], "caution": "Some of these results are doubtful; see the notes after them.", "structure": {"cell": {"a": 10.808, "c": 6.025}, "sites": [["Tl", "6h", 0.1319, 0.2789, 0.25], ["Cu", "6g", 0.5, 0, 0], ["H", "6h", 0.1972, 0.5989, 0.25], ["C", "6h", 0.4296, 0.1948, 0.25], ["O", "6h", 0.1125, 0.5057, 0.25], ["O", "6h", 0.3892, 0.2866, 0.25], ["O", "12i", 0.147, 0.6986, 0.5631]], "relaxed_in": "r²SCAN+rVV10", "before_relaxation": {"source": "a calculated one from the Materials Project", "space_group": "P6_3/m", "cell": {"a": 11.152, "c": 6.101}, "sites": [["Tl", "6h", 0.1352, 0.283, 0.25], ["Cu", "6g", 0.5, 0, 0], ["H", "6h", 0.1952, 0.5867, 0.25], ["C", "6h", 0.4312, 0.1938, 0.25], ["O", "6h", 0.1069, 0.5005, 0.25], ["O", "6h", 0.3922, 0.2838, 0.25], ["O", "12i", 0.1469, 0.6976, 0.5631]]}}, "values": {"formation_energy_eV_per_atom": -1.141, "energy_above_hull_meV_per_atom": 14, "cohesive_energy_eV_per_atom": 4.63, "band_gap_eV": 1.54, "gap_is_direct": false, "least_direct_gap_eV": 1.66, "density_g_per_cm3": 5.64, "volume_Å3_per_atom": 12.7, "magnetic_order": "ferromagnetic", "kind_of_order_is_decided_in_this_method": false, "net_moment_μB_per_formula_unit": 1.0, "formation_energy_with_spin_orbit_eV_per_atom": -1.12, "band_gap_with_spin_orbit_eV": 1.52, "dimensions_of_bonding": 3, "is_polar": false, "nearest_neighbours_Å": {"H–O": 0.96, "C–O": 1.27, "Cu–O": 1.92, "Tl–O": 2.56}, "neighbours": {"Tl": "4 O (1 at 2.56, 2 at 2.63 and 1 at 2.74 Å) [TlO₄, all to one side, with angles of 69, 72, 92 and 123°]", "Cu": "6 O (2 at 1.92, 2 at 1.97 and 2 at 2.50 Å) [CuO₆ octahedron, uneven bonds, angles 84 to 96°]", "H": "1 O at 0.96 Å, facing 1 O at 2.76 Å (O–H···O 166°, beyond van der Waals contact)", "C": "3 O (1 at 1.27 and 2 at 1.30 Å)", "O1": "1 H at 0.96 Å, 2 Cu at 1.92 Å (Cu–O–Cu 104°) and 1 Tl at 2.56 Å", "O2": "1 C at 1.27 Å, 2 Cu at 2.50 Å and 1 Tl at 2.74 Å", "O3": "1 C at 1.30 Å, 1 Cu at 1.97 Å (C–O–Cu 131°) and 1 Tl at 2.63 Å"}, "shortest_distances_of_other_pairs_Å": {"Cu–Cu": 3.01, "Tl–Cu": 3.66, "Tl–Tl": 3.99}, "lowest_mixture_of_other_formulas": [{"formula": "Tl2Cu(CO3)2", "space_group": "P2_1/c", "share_of_atoms": 0.688, "formation_energy_eV_per_atom": -1.244, "structure_is_from": "the Materials Project"}, {"formula": "H2O", "space_group": "R-3", "share_of_atoms": 0.188, "formation_energy_eV_per_atom": -1.067, "structure_is_from": "the Materials Project"}, {"formula": "CuO", "space_group": "C2/c", "share_of_atoms": 0.125, "formation_energy_eV_per_atom": -0.803, "structure_is_from": "the Materials Project"}], "energy_above_that_mixture_meV_per_atom": 14}, "notes_on_the_results": {"notes": ["Through its 4 O, Tl shares edges with 2 Cu, and corners with 2 Cu and 3 C. Through its 6 O, Cu shares edges with 2 Tl and 2 Cu, and corners with 2 Tl and 4 C. Through its 3 O, C shares corners with 3 Tl and 4 Cu.", "The formation energy is relative to hcp Tl, fcc Cu, H₂ molecules, graphite and O₂ molecules.", "The relaxed crystal is itself among the listed phases, one from the Materials Project, and the Materials Project or the COD lists a sample in its space group.", "The magnetic order is undecided, since the lowest states are too close to rank with confidence.", "The band gap runs from the top of the valence bands at Γ in the majority spin to the bottom of the conduction bands at H in the other. The least direct gap within one spin lies at K."]}, "run_times": {"relaxation_and_ground_state": ["The learned potential PET-MAD, first guess at the structure, which DFT may not use (48 atoms): 18 s on 4 vCPUs (Intel Xeon).", "Our DFT code, r²SCAN+rVV10 single point (48 atoms, 16 k-points, spin-polarised): 73 s on 4 vCPUs (Intel Xeon Platinum 8488C).", "Our DFT code, r²SCAN+rVV10 relaxation (48 atoms, 16 k-points, spin-polarised, 9 steps): 84 s on 4 vCPUs (Intel Xeon 6975P-C).", "Our DFT code, r²SCAN+rVV10 relaxation, 2 runs (48 atoms, 96 k-points, spin-polarised, 2 steps): 26 to 96 s each on 16 vCPUs.", "Our DFT code, r²SCAN+rVV10 relaxation (96 atoms, 48 k-points, spin-polarised, 2 steps): 9 s on one H100 GPU.", "Our DFT code, r²SCAN+rVV10 single point, 15 runs (light settings): from 8 s (48 atoms, 36 k-points) to 84 s (96 atoms, 32 k-points, spin-polarised) on 16 vCPUs (AMD EPYC), summing to 8.8 min.", "Our DFT code, r²SCAN+rVV10 relaxation (48 atoms, 96 k-points, spin-polarised, 4 steps): 2.1 min on 16 vCPUs (AMD EPYC).", "Our DFT code, r²SCAN+rVV10 single point with band energies (48 atoms, 96 k-points, bands at 36 k-points, spin-polarised): 4 s on one H100 GPU.", "Our DFT code, r²SCAN+rVV10 single point with band energies, 2 runs (48 atoms, 96 k-points, spin-polarised): 30 s (bands at 21 k-points) and 56 s (bands at 44 k-points) on 16 vCPUs.", "Our DFT code, r²SCAN+rVV10 single point with band energies (48 atoms, 16 k-points, bands at 14 k-points, spin-polarised): 21 s on 16 vCPUs (AMD EPYC).", "Our DFT code, r²SCAN+rVV10+SOC single point with band energies (48 atoms, 16 k-points, bands at 14 k-points): 25 s on one H100 GPU.", "Together these used 4.1 vCPU-hours and 38 s of an H100."]}}